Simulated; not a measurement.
{"material": "amorphous Al₆₃Ti₂₅La₁₂ oxide", "family": "amorphous high-κ oxides", "design": {"base": "Al", "second": "La", "second_percent": 12, "third": "Ti", "third_percent": 25, "fourth": null, "fourth_percent": 0, "nitrogen": 0}, "nominal_atomic_percent": {"Al": 24.0, "La": 4.57, "O": 61.9, "Ti": 9.52}, "method": "One cell of this glass, which learned potentials quenched from the melt and DFT then relaxed. One cell's values scatter about the glass's. Springs kept the hot anions from pairing. So fast a quench leaves more disorder than a real glass has, and the composition may really crystallise or unmix. VASP then calculated the cells in r²SCAN+rVV10 at one k-point, without spin. A cell counts as relaxed if no force is over 0.15 eV/Å. A learned potential proposes how the ions follow a strain or a field, and directions in which it slides are pinned. That can leave one cell's modulus a fifth too high. The moduli are Voigt's averages, an upper bound. Neighbours are counted within 1.32 times the cation's usual distance to its three nearest anions, and their means are over the cations. The mean bond length averages each kind of bond's median. The formation energy is from the elements' crystals and molecules, whose runs had their own cutoff and k-meshes, with no correction. The electrons' responses are plain r²SCAN's. The spectrum is of independent electrons on a finer mesh, with the empty bands raised by HSE06's shift. Tauc's line is fitted where α is 30,000 to 200,000 per cm, and no gap is given where it ends well below the cells' lowest transitions. The index is at 633 nm, from ε∞ in a finite field, with that spectrum's dispersion.", "check_against_measurements": {"summary": "Against measurements on dense films and bulk glasses of oxides and oxynitrides, this method's mean error, and its root-mean-square error in a change, were: density 1% low and 5% (45 cases); Young's modulus 18% low and 21% (29 cases); index 1% high and 3% (34 cases); dielectric constant κ 3% low and 37% (76 cases); Tauc gap 13% low and 23% (31 cases, and 1 with no value). Over amorphous materials of all sorts, they were 1% high and 2% for 50 bond lengths, and 1% high and 13% for 53 coordination numbers. No formation energy or thermal conductivity was compared.", "properties": {"density": {"bar": "met", "least_change_taken_as_resolved": "12%"}, "Young's modulus": {"bar": "missed, with an error in a change of 21% (23% among films), against a bar of 11% and 64% for predicting no change", "least_change_taken_as_resolved": "26%"}, "refractive index": {"bar": "missed, with an error in a change of 4.1% among films, against a bar of 3.5% and 19% for predicting no change", "least_change_taken_as_resolved": "7%"}, "dielectric constant κ": {"bar": "missed, with an error in a change of 37% (45% among films), against a bar of 15% and 90% for predicting no change", "least_change_taken_as_resolved": "57%"}, "Tauc gap": {"bar": "missed, with an error in a change of 23%, against a bar of 9% and 39% for predicting no change", "least_change_taken_as_resolved": "26%"}, "mean bond length": {"bar": "missed, with an error in a change of 2.7% among films, against a bar of 2% and 22% for predicting no change", "least_change_taken_as_resolved": "4%"}, "mean coordination number": {"bar": "missed, with an error in a change of 13% (15% among films), against a bar of 10% and 69% for predicting no change", "least_change_taken_as_resolved": "17%"}}}, "atoms_in_the_cell": {"Al": 25, "La": 5, "O": 63, "Ti": 9}, "density_g_per_cm3": 3.823, "youngs_modulus_gpa": 118.915, "mean_coordination": 5.077, "mean_bond_length_angstrom": 1.965, "formation_energy_ev_per_atom": -3.325, "static_dielectric_constant": 12.737, "refractive_index": 1.879, "tauc_gap_ev": 4.618, "bulk_modulus_gpa": 92.056, "shear_modulus_gpa": 46.281, "electronic_dielectric_constant": 3.428, "hse06_gap_between_levels_at_gamma_ev": 4.625, "failures": [], "structure_from_the_learned_potential": {"cubic_cell_side_angstrom": 10.676, "positions_angstrom": {"Al": [[0.826, 0.198, 7.518], [10.145, 0.118, 1.078], [0.545, 3.327, 6.69], [8.262, 3.17, 6.84], [2.314, 1.867, 10.076], [5.453, 3.958, 1.273], [6.351, 5.876, 10.457], [2.428, 4.368, 0.378], [1.763, 9.672, 2.747], [1.095, 6.672, 2.367], [7.352, 5.88, 3.237], [3.28, 7.342, 10.248], [4.672, 6.716, 5.001], [5.576, 7.353, 7.95], [9.106, 10.141, 9.113], [2.827, 1.242, 4.412], [7.027, 2.625, 3.404], [9.957, 4.177, 9.282], [7.492, 6.351, 6.036], [0.863, 6.722, 9.072], [2.063, 9.877, 10.336], [9.663, 4.722, 4.329], [8.417, 6.983, 8.92], [4.916, 9.554, 3.556], [5.766, 4.275, 5.773]], "La": [[3.24, 4.365, 7.77], [9.959, 1.287, 4.504], [7.626, 2.221, 10.458], [7.608, 9.801, 6.411], [10.564, 7.781, 5.302]], "O": [[5.362, 0.164, 7.114], [9.711, 3.798, 5.912], [4.846, 6.731, 0.194], [8.032, 1.601, 6.089], [3.875, 7.278, 8.404], [10.14, 1.576, 2.012], [8.552, 7.378, 7.113], [0.997, 9.929, 1.117], [4.405, 0.412, 4.407], [7.817, 1.02, 3.346], [6.479, 9.474, 4.46], [7.859, 7.519, 2.572], [1.664, 0.5, 9.096], [9.682, 0.666, 10.2], [1.769, 4.187, 5.77], [2.692, 2.779, 3.552], [6.12, 5.489, 1.955], [6.166, 8.806, 8.731], [1.782, 9.624, 6.777], [5.27, 3.047, 7.111], [0.067, 3.462, 3.564], [6.191, 4.118, 10.37], [1.229, 6.856, 7.311], [3.002, 0.739, 0.521], [3.785, 9.186, 10.388], [2.683, 7.133, 1.406], [4.468, 5.391, 6.229], [1.115, 8.2, 3.36], [6.196, 5.708, 4.573], [5.531, 0.772, 10.389], [10.441, 7.055, 1.26], [8.154, 4.116, 3.383], [7.962, 6.499, 0.061], [7.565, 0.315, 8.731], [8.688, 6.241, 4.69], [3.838, 4.518, 1.404], [5.957, 9.976, 2.058], [3.371, 7.792, 5.642], [6.266, 2.571, 1.85], [2.178, 5.747, 9.858], [1.319, 4.871, 1.826], [0.533, 1.6, 6.539], [1.445, 0.268, 3.923], [8.669, 3.248, 8.541], [6.048, 7.49, 6.267], [0.428, 5.86, 3.98], [9.949, 5.959, 9.087], [8.892, 9.683, 1.593], [8.966, 8.521, 9.738], [9.091, 9.628, 4.495], [3.186, 1.838, 6.088], [0.743, 3.757, 8.368], [3.297, 3.243, 9.755], [4.829, 7.699, 3.412], [1.3, 2.87, 0.415], [9.919, 10.082, 7.579], [3.362, 5.667, 3.719], [3.482, 9.758, 2.442], [5.82, 2.87, 4.66], [7.326, 4.632, 6.529], [6.689, 6.261, 8.713], [1.653, 8.262, 9.57], [9.512, 3.822, 0.326]], "Ti": [[8.867, 7.776, 1.045], [0.011, 3.312, 1.635], [5.817, 10.513, 8.842], [7.701, 9.856, 3.132], [2.608, 8.08, 7.166], [1.987, 4.356, 3.927], [4.5, 10.401, 0.932], [4.949, 1.619, 6.006], [4.242, 6.405, 2.161]]}}, "structure_relaxed_by_dft": {"cubic_cell_side_angstrom": 10.684, "positions_angstrom": {"Al": [[0.817, 0.188, 7.526], [10.155, 0.121, 1.079], [0.542, 3.324, 6.7], [8.26, 3.175, 6.842], [2.314, 1.865, 10.087], [5.444, 3.95, 1.275], [6.364, 5.89, 10.488], [2.428, 4.368, 0.377], [1.762, 9.678, 2.747], [1.094, 6.676, 2.365], [7.358, 5.88, 3.239], [3.286, 7.359, 10.26], [4.678, 6.721, 5.001], [5.589, 7.356, 7.965], [9.1, 10.156, 9.125], [2.832, 1.242, 4.404], [7.027, 2.625, 3.401], [9.965, 4.186, 9.294], [7.498, 6.35, 6.043], [0.879, 6.725, 9.074], [2.067, 9.879, 10.346], [9.675, 4.725, 4.332], [8.431, 6.99, 8.936], [4.923, 9.551, 3.553], [5.763, 4.278, 5.766]], "La": [[3.241, 4.374, 7.775], [9.958, 1.3, 4.504], [7.624, 2.237, 10.456], [7.598, 9.792, 6.423], [10.582, 7.789, 5.306]], "O": [[5.341, 0.17, 7.136], [9.716, 3.792, 5.912], [4.853, 6.748, 0.207], [8.013, 1.607, 6.088], [3.887, 7.29, 8.415], [10.151, 1.58, 2.015], [8.554, 7.384, 7.122], [0.998, 9.935, 1.12], [4.407, 0.409, 4.395], [7.828, 1.026, 3.334], [6.485, 9.48, 4.461], [7.864, 7.512, 2.579], [1.672, 0.495, 9.1], [9.683, 0.671, 10.21], [1.767, 4.174, 5.769], [2.699, 2.778, 3.541], [6.123, 5.485, 1.956], [6.191, 8.816, 8.713], [1.759, 9.615, 6.777], [5.263, 3.053, 7.098], [0.077, 3.469, 3.567], [6.192, 4.133, 10.384], [1.258, 6.858, 7.313], [3.0, 0.743, 0.534], [3.797, 9.208, 10.394], [2.691, 7.138, 1.404], [4.458, 5.389, 6.219], [1.122, 8.2, 3.362], [6.204, 5.709, 4.578], [5.54, 0.773, 10.406], [10.451, 7.075, 1.259], [8.163, 4.11, 3.383], [7.98, 6.497, 0.075], [7.559, 0.322, 8.742], [8.697, 6.234, 4.699], [3.835, 4.527, 1.407], [5.965, 9.98, 2.058], [3.392, 7.822, 5.637], [6.255, 2.563, 1.852], [2.193, 5.755, 9.87], [1.321, 4.883, 1.822], [0.537, 1.597, 6.548], [1.447, 0.27, 3.919], [8.677, 3.262, 8.543], [6.049, 7.482, 6.276], [0.43, 5.86, 3.98], [9.968, 5.968, 9.091], [8.902, 9.696, 1.605], [8.955, 8.536, 9.752], [9.099, 9.65, 4.503], [3.191, 1.829, 6.079], [0.742, 3.764, 8.376], [3.307, 3.239, 9.768], [4.839, 7.697, 3.416], [1.308, 2.872, 0.422], [9.916, 10.087, 7.591], [3.365, 5.678, 3.725], [3.483, 9.738, 2.441], [5.816, 2.879, 4.651], [7.319, 4.632, 6.539], [6.701, 6.273, 8.738], [1.662, 8.263, 9.587], [9.532, 3.823, 0.325]], "Ti": [[8.869, 7.787, 1.056], [0.017, 3.312, 1.645], [5.809, 10.518, 8.86], [7.712, 9.874, 3.138], [2.631, 8.094, 7.164], [2.002, 4.358, 3.934], [4.498, 10.426, 0.949], [4.954, 1.618, 6.002], [4.25, 6.411, 2.153]]}}, "run_times": ["melt and quench on the learned potential PET-MAD-S 1.6 (with VASP's single points, to correct its pressure), 6 runs (97 to 102 atoms): 4,311 to 9,323 s each on 4 vCPUs (AMD EPYC, Intel Xeon).", "r²SCAN+rVV10 relaxation in VASP, 6 runs (97 to 102 atoms): 348 to 1,354 s each on 16 vCPUs (AMD EPYC, Intel Xeon).", "r²SCAN response to a field in VASP, 4 runs (97 to 102 atoms): 957 to 2,316 s each on 16 vCPUs (AMD EPYC, Intel Xeon).", "r²SCAN+rVV10 force constants in VASP, 4 runs (97 to 102 atoms): 688 to 1,110 s each on 16 vCPUs (AMD EPYC, Intel Xeon).", "r²SCAN+rVV10 elastic constants in VASP, 6 runs (97 to 102 atoms): 838 to 1,608 s each on 16 vCPUs (AMD EPYC, Intel Xeon).", "HSE06 levels in VASP, 4 runs (97 to 102 atoms): 227 to 290 s each on 16 vCPUs (AMD EPYC, Intel Xeon).", "r²SCAN optical spectrum in VASP, 4 runs (97 to 102 atoms): 820 to 1,160 s each on 16 vCPUs (AMD EPYC, Intel Xeon)."]}